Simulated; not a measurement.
{"formula": "FeS6F2", "space_group": "P-1", "property": "electronic permittivity and Born charges", "method": {"name": "HSE06 perturbation theory, with the ions held, on the structure from r²SCAN+rVV10, in its magnetic order", "program": "dft", "known_error": "In our tests of HSE06 on 15 magnetic insulators, beside four in which it gave no value or didn't finish, the electronic permittivity was typically 6% from the measured one, and no crystal's mean error was much over 10%, except in two compounds of Eu, whose values were 20 and 51% too high, but no tested crystal was made of layers or chains."}, "notes": ["The indices and the reflectance, at normal incidence, hold well below the gap and above the vibrations, and the polarisability is by Clausius and Mossotti's relation. A single permittivity is a mean over directions, and the single index and the reflectance follow from the mean electronic permittivity. The principal indices are listed lowest first, and the birefringence is their spread.", "Tensors have x along a and y in the plane of a and b, and a Born tensor is that of the atom at its site's listed position, with a row for each direction of the field. An element's sites are numbered in the structure's order.", "The remaining notes are on the crystal's structure and ground state.", "Without a U, the gap in r²SCAN+rVV10 of a compound with moments on an open d shell can be several times too narrow.", "r²SCAN+rVV10 can choose the wrong magnetic order, or give one to a crystal that really has none."], "caution": "Some of these results are doubtful; see the notes after them.", "values": {"electronic_permittivity": 4.31, "refractive_index": 2.07, "principal_refractive_indices": [1.872, 2.047, 2.285], "birefringence": 0.413, "reflectance_below_the_gap": 0.122, "electronic_polarisability_Å3_per_formula_unit": 20.8, "electronic_permittivity_tensor": [[3.5, 0, -0.02], [0, 4.77, -0.51], [-0.02, -0.51, 4.65]], "born_charges_e": [{"site": "Fe", "mean": 2.41, "tensor": [[2.51, -0.41, -0.11], [-0.5, 2.46, -0.4], [-0.25, -0.22, 2.28]]}, {"site": "S1", "mean": 0.05, "tensor": [[0.01, 0.09, 0.09], [-0.18, -0.05, 0.01], [0.05, -0.01, 0.19]]}, {"site": "S2", "mean": 0.04, "tensor": [[0.17, -0.03, 0.14], [0.13, -0.06, 0.31], [-0.01, 0.21, 0.02]]}, {"site": "S3", "mean": 0.2, "tensor": [[0.16, -0.12, -0.22], [-0.02, 0.39, -0.05], [-0.05, -0.02, 0.06]]}, {"site": "F", "mean": -1.5, "tensor": [[-1.59, 0.27, 0.05], [0.32, -1.51, -0.07], [0.13, -0.08, -1.4]]}]}, "structure": {"cell": {"a": 3.668, "b": 6.701, "c": 6.993, "alpha": 77.53, "beta": 84.22, "gamma": 84.1}, "sites": [["Fe", "1a", 0, 0, 0], ["S", "2i", 0.0547, 0.757, 0.5738], ["S", "2i", 0.1414, 0.2638, 0.693], ["S", "2i", 0.1706, 0.4828, 0.2332], ["F", "2i", 0.4309, 0.8471, 0.9284]], "relaxed_in": "r²SCAN+rVV10", "starting_structure": "a calculated one from the Alexandria database"}, "ground_state": {"method": "r²SCAN+rVV10", "program": "dft", "energy_above_hull_meV_per_atom": 212, "magnetic_order": "antiferromagnetic"}, "notes_on_the_results": {"notes": ["Where the gap without exact exchange is narrow or closed, as it is here, HSE06's electronic permittivity can be far off.", "The structure's stability wasn't tested in HSE06. In r²SCAN+rVV10 a vibration at Γ is imaginary, at 68i cm⁻¹."]}, "run_times": {"this_property": ["HSE06 single point (18 atoms, 3×3×3 k-mesh, spin-polarised): 33 s on 16 vCPUs (AMD EPYC).", "HSE06 DFPT permittivity and Born charges with their ground state (18 atoms, 3×3×3 k-mesh, further k-points of its own for the field's response, spin-polarised): 8.1 min on 32 vCPUs (AMD EPYC).", "Together these used 4.4 vCPU-hours."]}}